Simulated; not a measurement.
{"formula": "C12H10Cl2N2", "space_group": "P-1", "property": "electric field gradients and quadrupole couplings", "method": {"name": "r²SCAN+rVV10", "program": "dft", "known_error": "In our tests on 74 crystals, 83 quadrupole couplings of various elements lay typically 10% from the measured ones, and within 25% four times in five, though small ones can be far off."}, "notes": ["The gradients are for atoms at rest. Vzz is the tensor's principal value of largest size. A coupling is the size of eQVzz/h, for the isotope's tabulated quadrupole moment Q (Stone, IAEA, INDC(NDS)-0833, 2021). A site's number counts its element's sites in the structure's order.", "Our tests had no ²H, and no ¹⁴N in a molecule. Where water or a CH₃, NH₃ or NH₄ group turns, a measured coupling is an average, and can be far smaller.", "The remaining notes are on the crystal's structure and ground state.", "In a crystal of molecules, the gap in r²SCAN+rVV10 was typically 35 to 45% narrower than by G₀W₀ in our tests."], "caution": "Some of these results are doubtful; see the notes after them.", "values": {"sites": {"C1": {"Vzz_1e21_V_per_m2": -0.43, "asymmetry": 0.54}, "C2": {"Vzz_1e21_V_per_m2": -0.77, "asymmetry": 0.9}, "C3": {"Vzz_1e21_V_per_m2": 3.19, "asymmetry": 0.35}, "C4": {"Vzz_1e21_V_per_m2": -0.49, "asymmetry": 0.72}, "C5": {"Vzz_1e21_V_per_m2": 2.41, "asymmetry": 0.1}, "C6": {"Vzz_1e21_V_per_m2": -2.99, "asymmetry": 0.9}, "C7": {"Vzz_1e21_V_per_m2": 2.58, "asymmetry": 0.23}, "C8": {"Vzz_1e21_V_per_m2": 2.29, "asymmetry": 0.73}, "C9": {"Vzz_1e21_V_per_m2": 3.18, "asymmetry": 0.3}, "C10": {"Vzz_1e21_V_per_m2": 0.59, "asymmetry": 0.66}, "C11": {"Vzz_1e21_V_per_m2": 2.35, "asymmetry": 0.72}, "C12": {"Vzz_1e21_V_per_m2": 2.99, "asymmetry": 0.99}, "H1": {"Vzz_1e21_V_per_m2": 2.72, "asymmetry": 0.01, "isotope": "2H", "quadrupole_coupling_size_MHz": 0.188, "highest_NQR_line_MHz": 0.142}, "H2": {"Vzz_1e21_V_per_m2": 2.69, "asymmetry": 0.03, "isotope": "2H", "quadrupole_coupling_size_MHz": 0.186, "highest_NQR_line_MHz": 0.141}, "H3": {"Vzz_1e21_V_per_m2": 2.76, "asymmetry": 0.01, "isotope": "2H", "quadrupole_coupling_size_MHz": 0.191, "highest_NQR_line_MHz": 0.143}, "H4": {"Vzz_1e21_V_per_m2": 2.68, "asymmetry": 0.04, "isotope": "2H", "quadrupole_coupling_size_MHz": 0.185, "highest_NQR_line_MHz": 0.141}, "H5": {"Vzz_1e21_V_per_m2": 2.89, "asymmetry": 0.07, "isotope": "2H", "quadrupole_coupling_size_MHz": 0.2, "highest_NQR_line_MHz": 0.153}, "H6": {"Vzz_1e21_V_per_m2": 2.74, "asymmetry": 0.06, "isotope": "2H", "quadrupole_coupling_size_MHz": 0.19, "highest_NQR_line_MHz": 0.145}, "H7": {"Vzz_1e21_V_per_m2": 2.76, "asymmetry": 0.01, "isotope": "2H", "quadrupole_coupling_size_MHz": 0.191, "highest_NQR_line_MHz": 0.144}, "H8": {"Vzz_1e21_V_per_m2": 2.73, "asymmetry": 0.02, "isotope": "2H", "quadrupole_coupling_size_MHz": 0.189, "highest_NQR_line_MHz": 0.142}, "H9": {"Vzz_1e21_V_per_m2": 2.68, "asymmetry": 0.02, "isotope": "2H", "quadrupole_coupling_size_MHz": 0.185, "highest_NQR_line_MHz": 0.14}, "H10": {"Vzz_1e21_V_per_m2": 2.76, "asymmetry": 0.03, "isotope": "2H", "quadrupole_coupling_size_MHz": 0.191, "highest_NQR_line_MHz": 0.145}, "N1": {"Vzz_1e21_V_per_m2": -9.77, "asymmetry": 0.34, "isotope": "14N", "quadrupole_coupling_size_MHz": 4.83, "highest_NQR_line_MHz": 4.04}, "N2": {"Vzz_1e21_V_per_m2": -9.75, "asymmetry": 0.35, "isotope": "14N", "quadrupole_coupling_size_MHz": 4.82, "highest_NQR_line_MHz": 4.03}, "Cl1": {"Vzz_1e21_V_per_m2": 36.0, "asymmetry": 0.14, "Vzz_axis": "towards a neighbouring C", "isotope": "35Cl", "quadrupole_coupling_size_MHz": 71.1, "highest_NQR_line_MHz": 35.7}, "Cl2": {"Vzz_1e21_V_per_m2": 35.7, "asymmetry": 0.15, "Vzz_axis": "towards a neighbouring C", "isotope": "35Cl", "quadrupole_coupling_size_MHz": 70.6, "highest_NQR_line_MHz": 35.4}}}, "structure": {"cell": {"a": 6.16, "b": 7.24, "c": 11.72, "alpha": 84.9, "beta": 82.05, "gamma": 84.97}, "sites": [["C", "2i", 0.0151, 0.2585, 0.0667], ["C", "2i", 0.0185, 0.149, 0.1836], ["C", "2i", 0.179, 0.8029, 0.7312], ["C", "2i", 0.2056, 0.7505, 0.9764], ["C", "2i", 0.2776, 0.3285, 0.4987], ["C", "2i", 0.2906, 0.2919, 0.6145], ["C", "2i", 0.3339, 0.842, 0.4249], ["C", "2i", 0.3429, 0.8021, 0.5441], ["C", "2i", 0.376, 0.7131, 0.7694], ["C", "2i", 0.3879, 0.657, 0.8949], ["C", "2i", 0.4612, 0.285, 0.4176], ["C", "2i", 0.4865, 0.2067, 0.6528], ["H", "2i", 0.0424, 0.4039, 0.0751], ["H", "2i", 0.0236, -0.0003, 0.1726], ["H", "2i", 0.1495, 0.2051, 0.0042], ["H", "2i", 0.1646, 0.1704, 0.2227], ["H", "2i", 0.1285, 0.3905, 0.4675], ["H", "2i", 0.1846, 0.9112, 0.397], ["H", "2i", 0.2058, 0.6836, 0.0637], ["H", "2i", 0.236, 0.8965, 0.981], ["H", "2i", 0.3775, 0.5058, 0.9063], ["H", "2i", 0.4485, 0.3187, 0.0862], ["N", "2i", 0.1643, 0.8464, 0.621], ["N", "2i", 0.4483, 0.3282, 0.3037], ["Cl", "2i", 0.0647, 0.3517, 0.7125], ["Cl", "2i", 0.5, 0.1631, 0.7992]], "relaxed_in": "r²SCAN+rVV10", "starting_structure": "a measured one from the Crystallography Open Database"}, "ground_state": {"method": "r²SCAN+rVV10", "program": "dft", "energy_above_hull_meV_per_atom": 288, "magnetic_order": "none"}, "notes_on_the_results": {"notes": ["By Löwdin's projections, Cl1's p orbital along the axis of Vzz holds 1.26 electrons, and the two across it 1.93 each on average; Cl2's p orbital along the axis of Vzz holds 1.27 electrons, and the two across it 1.93 each on average. These counts move charge from anions to cations, so they compare only between sites with like neighbours, and to about 0.03 electron. In our tests such counts followed large changes of a gradient, but not always those of about 10%.", "Where the asymmetry is near 1, Vzz's sign and axis say little.", "The remaining notes are on the crystal's structure and ground state.", "Its volume ends 5% smaller than in the measured structure from which it began. The calculation leaves out thermal and zero-point expansion."]}, "run_times": {"this_property": ["r²SCAN+rVV10 single point with electric field gradients (52 atoms, 80 k-points): 24 s on 16 vCPUs (Intel Xeon).", "r²SCAN+rVV10 single point (52 atoms, 80 k-points): 27 s on 16 vCPUs (AMD EPYC).", "Together these used 14 vCPU-minutes."]}}